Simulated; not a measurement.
{"formula": "LiAuNpTe3", "space_group": "Cmcm", "property": "relaxed structure and formation energy", "method": {"name": "r²SCAN+rVV10", "program": "dft", "known_error": "On compounds of Pa to Cm in our tests, with or without rVV10, it missed over 50 measured formation enthalpies by 0.07 to 0.08 eV per atom and 147 volumes by 2.2% on average."}, "notes": ["The values with spin–orbit coupling rest on a further run, with no atom moved and the spins started along c. All the others leave it out. With Pa to Cm we haven't tested the coupling's effect on the formation energy against measurement, and it can differ much between functionals and between programs.", "The hull is built from a list of measured and predicted phases of these elements, in the same method. Most of those were relaxed by a learned potential and then loosely by DFT, which in a few left the potential's cell as it was.", "In our tests the cohesive energies of 22 transition metals missed by 0.4 eV per atom on average, and a compound carries its elements' errors in proportion.", "In our tests the cohesive energies of Th to Cm missed by up to 1 eV per atom.", "The states at the Fermi level are averaged over about 0.1 eV.", "A label such as Te1 counts that element's sites, in the structure's order.", "The formation energy is relative to bcc Li, fcc Au, α-Np and trigonal Te.", "Our list of phases has no other structure of this formula, so none was compared.", "A partly filled 5f shell has several states in r²SCAN, and a calculation can end in one that is up to 0.1 eV per atom above the lowest, with another gap and another ranking of the magnetic orders. In our tests, r²SCAN's volumes for metals with moments on uranium, plutonium or americium ran from 6% too small to 15% too large.", "The moments on neptunium are the spins alone, without the orbital moment, which opposes the spin and is usually as large or larger. The real moments on neptunium, and their order, may be quite different, and in many such metals they vanish.", "Neptunium has no stable isotope, so this crystal is radioactive.", "DFT can miss strong correlation in the 5f bands of neptunium, so the real states at the Fermi level may be quite different.", "r²SCAN+rVV10 can give a metal moments that are too large, or that the real one lacks, and can choose the wrong order."], "structure": {"cell": {"a": 4.177, "b": 14.674, "c": 11.3}, "sites": [["Li", "4c", 0, 0.1715, 0.25], ["Au", "4c", 0, 0.5267, 0.25], ["Np", "4a", 0, 0, 0], ["Te", "4c", 0, 0.9053, 0.25], ["Te", "8f", 0, 0.3523, 0.5641]], "relaxed_in": "r²SCAN+rVV10", "before_relaxation": {"source": "a calculated one from the Open Quantum Materials Database", "space_group": "Cmcm", "cell": {"a": 4.213, "b": 14.983, "c": 11.16}, "sites": [["Li", "4c", 0, 0.1616, 0.25], ["Au", "4c", 0, 0.529, 0.25], ["Np", "4a", 0, 0, 0], ["Te", "4c", 0, 0.9091, 0.25], ["Te", "8f", 0, 0.3563, 0.5561]]}}, "values": {"formation_energy_eV_per_atom": -0.835, "energy_above_hull_meV_per_atom": 83, "cohesive_energy_eV_per_atom": 3.81, "band_gap_eV": 0.0, "states_at_fermi_level_per_eV_per_atom": 0.34, "unenhanced_sommerfeld_coefficient_mJ_per_K2_per_mol_of_atoms": 0.81, "density_g_per_cm3": 7.9, "volume_Å3_per_atom": 28.86, "magnetic_order": "antiferromagnetic", "kind_of_order_is_decided_in_this_method": true, "net_moment_μB_per_formula_unit": 0.0, "formation_energy_with_spin_orbit_eV_per_atom": -0.819, "band_gap_with_spin_orbit_eV": 0.0, "states_at_fermi_level_with_spin_orbit_per_eV_per_atom": 0.41, "dimensions_of_bonding": 2, "is_polar": false, "nearest_neighbours_Å": {"Au–Te": 2.75, "Li–Au": 2.98, "Np–Te": 3.1}, "neighbours": {"Li": "2 Au at 2.98 Å and 4 Te at 2.98 Å", "Au": "4 Te at 2.75 Å, 2 Li at 2.98 Å and 4 Np at 3.53 Å [AuTe₄ tetrahedron, angles 99 to 115°]", "Np": "6 Te (4 at 3.10 and 2 at 3.15 Å) and 4 Au at 3.53 Å [NpTe₆ octahedron, angles 84 to 96°]", "Te1": "2 Au at 2.75 Å (99° apart) and 2 Np at 3.15 Å", "Te2": "1 Au at 2.75 Å, 2 Li at 2.98 Å and 2 Np at 3.10 Å"}, "shortest_distances_of_other_pairs_Å": {"Li–Np": 3.78}, "lowest_mixture_of_other_formulas": [{"formula": "Np2Te5", "space_group": "Cmcm", "share_of_atoms": 0.583, "formation_energy_eV_per_atom": -1.069, "structure_is_by_analogy": true}, {"formula": "Li2Te", "space_group": "Fm-3m", "share_of_atoms": 0.25, "formation_energy_eV_per_atom": -1.178, "structure_is_from": "the Materials Project"}, {"formula": "Au", "share_of_atoms": 0.167}], "energy_above_that_mixture_meV_per_atom": 83}, "notes_on_the_results": {"notes": ["DFT reaches this structure both by itself and after a learned potential has taken the relaxation's first steps. No distortion of lower symmetry was looked for, except any that an order of spins or orbitals brings, so the crystal may be unstable against one.", "Through its 4 Te, Li shares edges with 2 Li, 2 Au and 2 Np, and corners with 4 Np. Through its 4 Te, Au shares edges with 2 Li and 4 Np, and corners with 2 Au (Au–Te–Au 99°). Through its 6 Te, Np shares edges with 2 Li, 4 Au and 2 Np, and corners with 4 Li and 2 Np (Np–Te–Np 128°).", "The strongest bonds, judged by their lengths, form layers, and the shortest contact between those is Te–Te at 3.93 Å."]}, "run_times": {"relaxation_and_ground_state": ["The learned potential PET-OMat, first guess at the structure, which DFT may not use (12 atoms): 11 s on 4 vCPUs (AMD EPYC).", "r²SCAN+rVV10 single point, 2 runs (12 atoms, 24 k-points, spin-polarised): 2.9 to 3.5 min each on 4 vCPUs (Intel Xeon).", "r²SCAN+rVV10 single point, 14 runs (spin-polarised, light settings): from 60 s (12 atoms, 108 k-points) to 26 min (24 atoms, 72 k-points) on 16 vCPUs (Intel Xeon), summing to 88 min.", "r²SCAN+rVV10 single point (24 atoms, 160 k-points, spin-polarised): 25 min on 32 vCPUs (Intel Xeon).", "r²SCAN+rVV10 relaxation, 8 runs (spin-polarised): from 3.6 min (12 atoms, 81 k-points, 5 steps) to 44 min (24 atoms, 160 k-points, 5 steps) on 16 vCPUs, summing to 2.4 h.", "r²SCAN+rVV10 single point with band energies (24 atoms, 160 k-points, bands at 78 k-points, spin-polarised): 16 min on 16 vCPUs (Intel Xeon).", "r²SCAN+rVV10 single point with density of states (24 atoms, 48 k-points, 384-point k-mesh for the density of states, spin-polarised): 5.0 min on 16 vCPUs (Intel Xeon).", "r²SCAN+rVV10+SOC single point with density of states (24 atoms, 48 k-points, 384-point k-mesh for the density of states): 83 min on 16 vCPUs (Intel Xeon).", "Together these used 104 vCPU-hours."]}}